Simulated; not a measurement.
{"formula": "Fe3Sn2", "space_group": "Pnma", "property": "orbital make-up of the electronic states", "method": {"name": "r²SCAN, with Löwdin's projections of the states", "program": "our DFT code", "known_error": "In our tests on 61 crystals, our DFT code and VASP agreed within 0.05 eV on a centre and 1 point on a share nine times in ten, but another choice of orbitals often changes a share by 10 to 60% of itself, and typically moves a centre by 0.1 eV, or by 0.3 for an early metal's d and 0.7 for a metal's p."}, "notes": ["Our DFT code projects the states on free atoms' orbitals, made orthogonal by Löwdin's method, and our own script averages over energy, so counts and shares are approximate.", "A shell's centre is the mean energy of the middle 80% of its filled states, over all its element's atoms, and its marks are the means around their 10% and 90% points. Its count includes its share of the bonds, so a formally empty shell has one too.", "Energies are from the Fermi level, and states are counted down to −12 eV, or −17 for Sn 5s and Sn 5p. A shell may have gaps between its marks, so its centre is a mean and needn't be a level. Weight in a distant band can pull a mark far out, and the centre too.", "Densities of states are of both spins, and are converged to about 5%, except beside narrow peaks and in dips. Those at the Fermi level are averaged over about 0.1 eV, so beside a steep edge they take in its tail.", "The rest of the states lies in shells that aren't named, such as most elements' outer s, or in no orbital, as between the atoms. Most metals' empty p shells aren't projected on, so their neighbours' counts and shares take in part of that weight.", "These states are calculated without spin–orbit coupling, which would split Sn 5p.", "The remaining notes are on the crystal's structure and ground state.", "r²SCAN puts the magnetic metals Cr, Fe and Co too low in energy beside many of their compounds, so one that has been made can seem unstable, most of all where that element is among its competing phases. r²SCAN puts grey tin, the reference for Sn, about 0.1 eV per atom too far below white tin, the metal (against the real difference in Mehl et al., arXiv:2010.07168). So a metal's formation energy can be about 0.1 eV too high for each Sn atom, as our fit to measured intermetallics also finds, with a wide scatter. That changes its energy above the hull only where elemental Sn is a competing phase.", "r²SCAN can give a metal moments that are too large, or that the real one lacks, and can choose the wrong order."], "caution": "The crystal's structure or ground state is in some doubt; see the notes after the results.", "structure": {"cell": {"a": 7.304, "b": 5.263, "c": 8.407}, "sites": [["Fe", "4c", 0.0899, 0.25, 0.1298], ["Fe", "8d", 0.2217, 0.5127, 0.8732], ["Sn", "4c", 0.396, 0.25, 0.6455], ["Sn", "4c", 0.4456, 0.25, 0.0844]], "relaxed_in": "r²SCAN", "starting_structure": "a guess, made by putting other elements into another crystal's structure, and relaxing or resizing it with learned potentials"}, "values": {"filled_shells": {"Fe 3d": {"electrons_per_atom": 6.8, "centre_eV": -2.77, "lower_mark_eV": -4.6, "upper_mark_eV": -0.9}, "Sn 5s": {"electrons_per_atom": 1.5, "centre_eV": -8.08, "lower_mark_eV": -10.4, "upper_mark_eV": -3.4}, "Sn 5p": {"electrons_per_atom": 3.0, "centre_eV": -3.67, "lower_mark_eV": -7.2, "upper_mark_eV": -1.1}}, "states_at_the_fermi_level_per_eV_per_atom": 0.45, "mean_states_per_eV_per_atom_in_ranges_from_the_fermi_level": {"−1.5 to 0 eV": 0.71, "−0.3 to 0 eV": 0.48, "0 to 0.3 eV": 0.41, "0 to 1.5 eV": 0.82}, "shares_at_the_fermi_level_percent": {"Fe 3d": 72, "Sn 5p": 18, "Sn 5s": 3, "the rest": 7}, "states_at_the_fermi_level_per_eV_per_atom_of_its_element": {"Fe 3d": 0.54, "Sn 5s": 0.033, "Sn 5p": 0.2}}, "ground_state": {"method": "r²SCAN", "program": "our DFT code", "energy_above_hull_meV_per_atom": 89, "magnetic_order": "ferromagnetic"}, "notes_on_the_results": {"notes": ["Within 1.5 eV of the Fermi level the density of states, per eV and atom and averaged over about 0.1 eV, is highest (1.28) at the upper end of that range. Within 1.5 eV of the Fermi level it is lowest (0.36) at +0.15 eV.", "The remaining notes are on the crystal's structure and ground state.", "Another structure of this formula, one from the Materials Project in space group R-3m, lies 18 meV per atom below the crystal."]}, "run_times": {"this_property": ["Our DFT code, r²SCAN single point with density of states (20 atoms, 175 k-points, 936-point k-mesh for the density of states, spin-polarised): 2.0 min on 16 vCPUs (AMD EPYC)."]}}